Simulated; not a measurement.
{"formula": "Na2CaNpF8", "space_group": "I-4m2", "property": "magnetic ground state among collinear orders", "method": {"name": "r²SCAN", "program": "dft", "known_error": "On compounds of Ce, Yb and the actinides in our tests, it told rightly whether a magnet has a net moment or is an antiferromagnet in 29 of 41, and gave moments to 30 of 43 that have no magnetic order."}, "notes": ["The moments are spins alone, and a site's is that within a sphere whose radius is about 0.4 of its atom's shortest bond.", "The values with spin–orbit coupling rest on a further run, with no atom moved and the spins started along c. All the others leave it out. A small change in an actinide's spin doesn't show that the coupling matters little.", "A partly filled 5f shell has several states in r²SCAN, and a calculation can end in one that is up to 0.1 eV per atom above the lowest, with another gap and another ranking of the magnetic orders.", "The moments on neptunium are the spins alone, without the orbital moment, which opposes the spin and is usually as large or larger. The real moments on neptunium, and their order, may be quite different, or they may vanish.", "r²SCAN puts the filled 5f levels of neptunium too high and the empty ones too low, so the real gap may be much wider than r²SCAN's, as it was by 1.5 to 2 eV in our tests of three dioxides.", "With spin–orbit coupling a gap in r²SCAN is usually too narrow, so it needn't be nearer the real one than the gap without."], "caution": "Some of these results are doubtful; see the notes after them.", "values": {"magnetic_order": "ferromagnetic", "kind_of_order_is_decided_in_this_method": false, "net_moment_μB_per_formula_unit": 3.0, "magnetisation_T": 0.22, "site_moments_μB": {"Np": 2.64}, "with_spin_orbit": {"sizes_of_spin_moments_μB": {"Np": 2.52}, "net_spin_moment_μB_per_formula_unit": 2.88}, "without_it_on_the_same_k_points": {"sizes_of_spin_moments_μB": {"Np": 2.64}, "net_spin_moment_μB_per_formula_unit": 3.0}, "list_of_orders": [{"order": "spins opposed in all of the Np–Np pairs at 5.45 Å and half at 6.66 Å", "energy_meV_per_magnetic_atom": -0.1}, {"order": "spins opposed in none of the Np–Np pairs at 5.45 Å and all at 6.66 Å", "energy_meV_per_magnetic_atom": -0.1}, {"order": "parallel spins", "energy_meV_per_magnetic_atom": 0}, {"order": "spins opposed in half of the Np–Np pairs at 5.45 Å and half at 6.66 Å", "energy_meV_per_magnetic_atom": 0.1}]}, "structure": {"cell": {"a": 5.452, "c": 10.851}, "sites": [["Na", "2a", 0, 0, 0], ["Na", "2c", 0, 0.5, 0.25], ["Ca", "2b", 0, 0, 0.5], ["Np", "2d", 0, 0.5, 0.75], ["F", "16j", 0.2355, 0.2566, 0.6281]], "relaxed_in": "r²SCAN", "starting_structure": "a calculated one from the Alexandria database"}, "ground_state": {"method": "r²SCAN", "program": "dft", "energy_above_hull_meV_per_atom": 0}, "notes_on_the_results": {"notes": ["By their coarse meshes of k-points, the list's energies can be several meV off.", "The lowest orders that were compared lie within 1 meV per magnetic atom of each other, so in this method the crystal would order only below about 10 K, if at all, unless other pairs of spins couple more strongly.", "The magnetic order is undecided, since the lowest states are too close to rank with confidence. One of them has opposed spins and no net moment, and the values are for another.", "No state is clearly lower than this one, of those found from five collinear starts. The list's distances and energies, per Np, are from rougher runs with fewer k-points, on the structure relaxed from parallel spins. With the full k-points, and relaxed only where that promised a gain, the best other state lies 0.1 meV per Np lower. That is so slight that parallel spins are shown by convention. The list leaves out the state without moments, which lies at +2911."]}}